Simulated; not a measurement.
{"material": "P6₃/mmc Ru(10-11) on Fddd TiGe₂(010)", "family": "joints between two conductors", "design": {"substrate": "TiGe2", "film": "Ru", "fit": 1}, "method": "One abrupt interface between two stoichiometric slabs in vacuum, at 0 K, with the film strained to the substrate. Indices are on the axes of each space group's standard setting. Each crystal was relaxed beforehand in r²SCAN+rVV10 in VASP. The learned potential PET-MAD ranked its faces and endings, and with D3 chose the arrangement, and but for magnetic metals and some other magnets set the film's thinning and inner displacements and each slab's far face, which DFT holds as they are. r²SCAN+rVV10 in our DFT code (PAW, 480 eV, dipole correction) relaxed up to 6 Å on each side of the interface, and the same atoms of each slab alone, for up to three pairs of endings. The values are those of the pair with the highest work of separation less the cost of its two cuts, which is the potential's less what the bare slabs gain in DFT.", "check_against_measurements": {"summary": "The works were compared with published values for 30 pairs. The 6 pairs of solid elements, whose values rest on estimated surface energies, were 0.27 J/m² off (root mean square), but the 24 of a metal on a carbide, nitride or boride, mostly measured as liquid drops and then raised by 28% (the median by which the solid metals' calculated surface energies exceed their liquids' measured surface tensions), were 1.3 J/m² too high on average, and their differences hardly beat predicting none (1.15 against 1.26 J/m²). The work functions of 41 faces, nearly all of elements, were 0.31 eV off, and 0.11 eV too low on average. Works between other compounds, and the distance, are unchecked. About a fifth of the library was added after this comparison: most of its magnets, ordered alloys and semimetals, every crystal of over 24 atoms, and those with Pr, Nd or a noble gas.", "properties": {"work of separation": {"bar": "missed, with an error in a change of 1.18 J/m², against a bar of 0.45 and 1.44 for predicting no change", "least_change_taken_as_resolved": "1.45 J/m²"}, "contact potential": {"bar": "missed, with an error in a change of 0.41 eV, against a bar of 0.30 and 0.82 for predicting no change", "least_change_taken_as_resolved": "0.45 eV"}}}, "warnings": ["Nothing tests how far the two crystals would react in time, or whether this interface could be grown. Other faces, endings or oxygen contents can give very different values."], "caution": "Some of these results are doubtful; see the notes after them.", "substrate": {"formula": "TiGe2", "space_group": "Fddd", "lattice_lengths_A": [5.016, 8.589, 8.74], "face": "(010)", "cells_in_the_ending": 1, "outer_planes_before_relaxing": "Ge, Ti at 0.7 Å, Ge at 1.4 Å, Ge at 2.1 Å", "on_the_relaxed_bare_face": "each element's outermost atom lies at a depth of 0.0 Å for Ge and 0.7 Å for Ti", "bare_work_function_eV": 4.65}, "film": {"formula": "Ru", "space_group": "P6_3/mmc", "lattice_lengths_A": [2.699, 2.699, 4.267], "face": "(10-11)", "cells_in_the_ending": 1, "outer_planes_before_relaxing": "Ru, Ru at 0.3 Å, Ru at 2.1 Å, Ru at 2.4 Å", "note": "The lattice lengths are the unstrained crystal's, and the bare levels the strained film's.", "bare_work_function_eV": 5.04}, "fit": "5 cells of Ru(10-11) on 3 of TiGe₂(010), with [11-2-3] along [101], in 65.8 Å² and 114 atoms; the film is strained by +4.0% and −3.8% in the plane and +0.2% along its normal", "values": {"work_of_separation_J_per_m2": 3.99, "shortest_distance_across_A": 2.42, "contact_potential_eV": 0.4}, "standard_errors": {}, "definitions": {"work_of_separation_J_per_m2": "The energy to part the interface into two relaxed slabs, with the film still strained.", "shortest_distance_across_A": "The shortest distance between an atom of the substrate and one of the film.", "contact_potential_eV": "The film's work function less the substrate's, on the bare faces that join."}, "search": ["the learned potential PET-MAD, with D3's dispersion, relaxed 32 placings, and has a work of separation of 4.20 J/m² for this one", "TiGe₂ ends, before relaxing and in one cell of its face, in Ge, Ti at 0.7 Å, Ge at 1.4 Å, Ge at 2.1 Å", "Ru ends, before relaxing and in one cell of its face, in Ru, Ru at 0.3 Å, Ru at 2.1 Å, Ru at 2.4 Å"], "other_endings": [], "bonding": "shortest distance across 2.42 Å (Ru–Ge, the film's atom first); contacts within 1.17 times their covalent radii and 0.7 Å of both atoms' shortest: Ru–Ge 30.4 per nm² at 2.42–3.10 Å, Ru–Ti 16.7 per nm² at 2.56–3.05 Å", "structure": {"cell_A": [[-2.508, 4.37, 0.0], [-12.539, -4.37, 0.0], [0.0, 0.0, 38.4]], "symbols": "Ge Ti Ge Ge Ti Ge Ge Ti Ge Ge Ti Ge Ge Ti Ge Ge Ti Ge Ge Ti Ge Ge Ti Ge Ge Ti Ge Ge Ti Ge Ge Ti Ge Ge Ti Ge Ge Ti Ge Ge Ti Ge Ge Ti Ge Ge Ti Ge Ge Ti Ge Ge Ti Ge Ru Ru Ru Ru Ru Ru Ru Ru Ru Ru Ru Ru Ru Ru Ru Ru Ru Ru Ru Ru Ru Ru Ru Ru Ru Ru Ru Ru Ru Ru Ru Ru Ru Ru Ru Ru Ru Ru Ru Ru Ru Ru Ru Ru Ru Ru Ru Ru Ru Ru Ru Ru Ru Ru Ru Ru Ru Ru Ru Ru", "substrate_atoms": 54, "positions_from_the_learned_potential_A": [[-6.26, 2.19, 7.34], [-10.03, 0.0, 8.06], [-8.77, 2.18, 8.55], [-7.52, -0.0, 9.16], [-6.27, 2.18, 10.11], [-10.03, -0.0, 10.78], [-6.27, -2.18, 11.42], [-7.52, 0.0, 12.15], [-6.27, 2.18, 12.88], [-10.03, 0.0, 13.61], [-8.75, 2.17, 14.31], [-7.47, 0.01, 15.04], [-6.33, 2.22, 15.79], [-9.92, -0.1, 16.35], [-3.8, 2.12, 16.74], [-7.5, -0.15, 18.31], [-6.41, 2.26, 18.54], [-10.29, -0.52, 18.85], [-13.78, -2.18, 7.34], [-5.01, 0.0, 8.06], [-3.75, 2.18, 8.55], [-2.5, -0.0, 9.16], [-1.25, 2.18, 10.11], [-5.01, -0.0, 10.78], [-3.76, 2.19, 11.42], [-2.51, 0.0, 12.15], [-1.25, 2.18, 12.88], [-5.02, 0.0, 13.61], [-3.8, 2.22, 14.2], [-2.55, 0.02, 15.04], [-13.82, -2.13, 15.72], [-5.12, -0.02, 16.47], [-10.85, -2.5, 16.84], [-1.97, -0.16, 18.56], [-2.5, 2.42, 18.92], [-4.67, 0.37, 19.07], [-8.77, -2.18, 7.34], [-15.04, 0.0, 8.06], [-11.28, -2.19, 8.55], [-12.54, -0.0, 9.16], [-8.78, -2.19, 10.11], [-15.04, -0.0, 10.78], [-11.29, -2.18, 11.42], [-12.54, 0.0, 12.15], [-8.78, -2.18, 12.88], [0.0, 0.0, 13.61], [-11.31, -2.18, 14.28], [-12.5, 0.02, 15.03], [-8.53, -2.22, 15.75], [-0.09, 0.03, 16.47], [-8.78, 2.07, 17.37], [-13.11, -0.1, 18.9], [-8.72, -2.54, 18.57], [-12.5, -2.65, 18.77], [-12.76, -2.46, 31.06], [-2.17, 3.78, 30.79], [-12.55, -0.79, 29.1], [-11.95, -3.29, 28.81], [-14.38, -0.84, 27.05], [-1.23, 1.03, 26.72], [-11.68, -3.51, 25.02], [-13.57, -1.64, 24.68], [-0.98, 0.8, 22.96], [-13.4, 0.1, 22.63], [-13.3, -1.86, 20.98], [-0.13, -0.04, 20.6], [-2.23, 0.17, 31.06], [-4.18, 2.03, 30.79], [-2.02, 1.83, 29.1], [-3.93, 3.7, 28.81], [-3.85, 1.78, 27.05], [-3.23, -0.72, 26.72], [-3.65, 3.47, 25.02], [-3.03, 0.96, 24.69], [-2.96, -0.96, 22.96], [-2.85, 2.66, 22.64], [-2.73, 0.72, 20.9], [-4.65, 2.54, 20.5], [-6.74, 2.79, 31.06], [-6.19, 0.28, 30.79], [-4.03, 0.09, 29.1], [-5.93, 1.95, 28.81], [-5.86, 0.03, 27.05], [-7.75, 1.9, 26.72], [-5.66, 1.72, 25.0], [-5.03, -0.78, 24.69], [-7.46, 1.63, 23.0], [-4.85, 0.91, 22.61], [-4.71, -1.11, 20.99], [-6.67, 0.77, 20.63], [-8.75, 1.04, 31.06], [-8.19, -1.47, 30.79], [-6.03, -1.66, 29.1], [-7.94, 0.2, 28.81], [-7.86, -1.71, 27.05], [-9.75, 0.15, 26.72], [-7.66, -0.03, 25.03], [-9.55, 1.84, 24.69], [-9.51, -0.03, 22.93], [-6.83, -0.88, 22.65], [-9.24, 1.62, 20.87], [-8.58, -0.92, 20.61], [-10.76, -0.71, 31.06], [-10.2, -3.21, 30.79], [-10.55, 0.96, 29.1], [-9.95, -1.55, 28.81], [-12.38, 0.91, 27.05], [-11.76, -1.6, 26.72], [-9.68, -1.76, 25.01], [-11.56, 0.11, 24.7], [-11.51, -1.78, 22.98], [-8.86, -2.53, 22.63], [-11.32, -0.06, 20.98], [-10.69, -2.58, 20.54]], "relaxed_positions_A": [[-6.26, 2.19, 7.34], [-10.03, 0.0, 8.06], [-8.77, 2.18, 8.55], [-7.52, -0.0, 9.16], [-6.27, 2.18, 10.11], [-10.03, -0.0, 10.78], [-6.27, -2.18, 11.42], [-7.52, 0.0, 12.15], [-6.27, 2.18, 12.88], [-10.03, 0.0, 13.61], [-8.76, 2.17, 14.36], [-7.48, 0.02, 15.04], [-6.29, 2.23, 15.8], [-9.96, -0.07, 16.36], [-3.75, 2.12, 16.78], [-7.49, -0.17, 18.33], [-6.44, 2.24, 18.59], [-10.25, -0.54, 18.88], [-13.78, -2.18, 7.34], [-5.01, 0.0, 8.06], [-3.75, 2.18, 8.55], [-2.5, -0.0, 9.16], [-1.25, 2.18, 10.11], [-5.01, -0.0, 10.78], [-3.76, 2.19, 11.42], [-2.51, 0.0, 12.15], [-1.25, 2.18, 12.88], [-5.02, 0.0, 13.61], [-3.79, 2.21, 14.23], [-2.53, 0.03, 15.05], [-13.79, -2.13, 15.76], [-5.09, -0.02, 16.49], [-10.82, -2.49, 16.94], [-1.97, -0.21, 18.62], [-2.48, 2.4, 18.93], [-4.65, 0.4, 19.1], [-8.77, -2.18, 7.34], [-15.04, 0.0, 8.06], [-11.28, -2.19, 8.55], [-12.54, -0.0, 9.16], [-8.78, -2.19, 10.11], [-15.04, -0.0, 10.78], [-11.29, -2.18, 11.42], [-12.54, 0.0, 12.15], [-8.78, -2.18, 12.88], [0.0, 0.0, 13.61], [-11.29, -2.17, 14.33], [-12.51, 0.01, 15.04], [-8.59, -2.21, 15.73], [-0.05, 0.04, 16.5], [-8.77, 2.08, 17.29], [-13.1, -0.13, 18.97], [-8.67, -2.57, 18.62], [-12.51, -2.73, 18.82], [-12.77, -2.48, 31.11], [-2.19, 3.76, 30.84], [-12.57, -0.81, 29.15], [-11.97, -3.32, 28.86], [-14.4, -0.86, 27.09], [-1.24, 1.0, 26.77], [-11.69, -3.53, 25.06], [-13.58, -1.67, 24.73], [-0.99, 0.78, 23.02], [-13.4, 0.07, 22.66], [-13.31, -1.91, 21.02], [-0.14, -0.08, 20.67], [-2.24, 0.14, 31.11], [-4.19, 2.01, 30.84], [-2.03, 1.81, 29.15], [-3.94, 3.68, 28.86], [-3.86, 1.76, 27.09], [-3.24, -0.74, 26.77], [-3.67, 3.45, 25.07], [-3.04, 0.94, 24.74], [-2.98, -0.99, 23.0], [-2.87, 2.65, 22.69], [-2.75, 0.7, 20.95], [-4.66, 2.55, 20.6], [-6.76, 2.77, 31.11], [-6.2, 0.26, 30.84], [-4.04, 0.07, 29.15], [-5.95, 1.93, 28.86], [-5.87, 0.01, 27.09], [-7.76, 1.88, 26.77], [-5.67, 1.7, 25.04], [-5.04, -0.81, 24.74], [-7.48, 1.61, 23.02], [-4.86, 0.89, 22.65], [-4.72, -1.11, 21.01], [-6.7, 0.76, 20.65], [-8.76, 1.02, 31.11], [-8.21, -1.49, 30.84], [-6.05, -1.68, 29.15], [-7.95, 0.18, 28.86], [-7.87, -1.74, 27.09], [-9.76, 0.13, 26.77], [-7.68, -0.05, 25.07], [-9.56, 1.83, 24.74], [-9.54, -0.06, 22.98], [-6.83, -0.9, 22.69], [-9.27, 1.59, 20.91], [-8.6, -0.94, 20.68], [-10.77, -0.73, 31.11], [-10.21, -3.24, 30.84], [-10.56, 0.94, 29.15], [-9.96, -1.57, 28.86], [-12.39, 0.89, 27.09], [-11.77, -1.62, 26.77], [-9.69, -1.78, 25.05], [-11.57, 0.09, 24.75], [-11.53, -1.81, 23.02], [-8.88, -2.55, 22.67], [-11.33, -0.09, 21.01], [-10.71, -2.6, 20.62]], "largest_force_eV_per_A": 0.032}, "notes_on_the_results": {"warnings": ["The joined cell has rearranged, moving an atom of Ge in TiGe₂ by 1.7 Å, and another search could end elsewhere."]}, "run_times": ["structure search with the learned potential PET-MAD and D3 (114 atoms): 241 s on 16 vCPUs (AMD EPYC).", "r²SCAN+rVV10 relaxation of a slab in our DFT code, 3 runs (54 to 114 atoms): 87 to 400 s each on 16 vCPUs (AMD EPYC).", "r²SCAN+rVV10 single point of a slab in our DFT code (114 atoms): 228 s on 60 vCPUs (Intel Xeon).", "r²SCAN+rVV10 single point of a slab in our DFT code, 2 runs (54 to 60 atoms): 90 to 102 s each on 16 vCPUs (AMD EPYC, Intel Xeon)."]}